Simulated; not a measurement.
{"formula": "HoFe2Ge2", "space_group": "I4/mmm", "property": "orbital make-up of the electronic states", "method": {"name": "r²SCAN, with Löwdin's projections of the states", "program": "our DFT code", "known_error": "In our tests on 61 crystals, our DFT code and VASP agreed within 0.05 eV on a centre and 1 point on a share nine times in ten, but another choice of orbitals often changes a share by 10 to 60% of itself, and typically moves a centre by 0.1 eV, or by 0.3 for an early metal's d and 0.7 for a metal's p."}, "notes": ["Our DFT code projects the states on free atoms' orbitals, made orthogonal by Löwdin's method, and our own script averages over energy, so counts and shares are approximate.", "A shell's centre is the mean energy of the middle 80% of its filled states, over all its element's atoms, and its marks are the means around their 10% and 90% points. Its count includes its share of the bonds, so a formally empty shell has one too.", "Energies are from the Fermi level, and states are counted down to −12 eV, or −17 for Ho 5d, Ge 4s and Ge 4p. A shell may have gaps between its marks, so its centre is a mean and needn't be a level. Weight in a distant band can pull a mark far out, and the centre too.", "Densities of states are of both spins, and are converged to about 5%, except beside narrow peaks and in dips. Those at the Fermi level are averaged over about 0.1 eV, so beside a steep edge they take in its tail.", "The rest of the states lies in shells that aren't named, such as most elements' outer s, or in no orbital, as between the atoms. Most metals' empty p shells aren't projected on, so their neighbours' counts and shares take in part of that weight.", "The d shell of Ho is wide enough to take in part of the neighbours' states, so its weight in the filled states and at the Fermi level can be too high.", "The remaining notes are on the crystal's structure and ground state.", "Ho is calculated as trivalent, with its 4f electrons held in the core, so their moment and levels are left out. Its PAW file is pslibrary's, regenerated with an added f projector that was set by agreement with VASP.", "r²SCAN can give a metal moments that are too large, or that the real one lacks, and can choose the wrong order."], "values": {"filled_shells": {"Ho 5d": {"electrons_per_atom": 2.3, "centre_eV": -2.87, "lower_mark_eV": -8.7, "upper_mark_eV": -0.5}, "Fe 3d": {"electrons_per_atom": 6.7, "centre_eV": -2.77, "lower_mark_eV": -4.5, "upper_mark_eV": -0.7}, "Ge 4s": {"electrons_per_atom": 1.3, "centre_eV": -9.47, "lower_mark_eV": -11.1, "upper_mark_eV": -5.1}, "Ge 4p": {"electrons_per_atom": 3.2, "centre_eV": -3.48, "lower_mark_eV": -6.4, "upper_mark_eV": -1.1}}, "states_at_the_fermi_level_per_eV_per_atom": 0.31, "mean_states_per_eV_per_atom_in_ranges_from_the_fermi_level": {"−1.5 to 0 eV": 0.69, "−0.3 to 0 eV": 0.44, "0 to 0.3 eV": 0.27, "0 to 1.5 eV": 0.66}, "shares_at_the_fermi_level_percent": {"Fe 3d": 51, "Ho 5d": 22, "Ge 4p": 19, "Ge 4s": 2, "the rest": 6}, "states_at_the_fermi_level_per_eV_per_atom_of_its_element": {"Ho 5d": 0.35, "Fe 3d": 0.4, "Ge 4s": 0.015, "Ge 4p": 0.15}}, "structure": {"cell": {"a": 3.899, "c": 10.855}, "sites": [["Ho", "2a", 0, 0, 0], ["Fe", "4d", 0, 0.5, 0.25], ["Ge", "4e", 0, 0, 0.3864]], "relaxed_in": "r²SCAN", "starting_structure": "a calculated one from the Materials Project"}, "ground_state": {"method": "r²SCAN", "program": "our DFT code", "energy_above_hull_meV_per_atom": 0, "magnetic_order_without_4f_moments": "ferromagnetic"}, "notes_on_the_results": {"notes": ["Within 1.5 eV of the Fermi level the density of states, per eV and atom and averaged over about 0.1 eV, is highest (1.30) at +1.15 eV. Within 1.5 eV of the Fermi level it is lowest (0.25) at +0.20 eV."]}, "run_times": {"this_property": ["Our DFT code, r²SCAN single point with density of states (5 atoms, 10×10×10 k-mesh, 18×18×18 k-mesh for the density of states, spin-polarised): 26 s on 16 vCPUs (AMD EPYC)."]}}